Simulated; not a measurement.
{"step": "H in the O vacancy → the vacancy + H on a nearby anion, in a cell of charge +1", "site": "a vacancy of O", "place": "1.3 Å into the amorphous InGaZnO₄ from interface 1, amorphous InGaZnO₄ under amorphous SiO₂", "stack": "amorphous SiO₂ on amorphous InGaZnO₄", "series": ["the reactions of one O vacancy (at O123, a vacancy of O) in a stack of amorphous SiO₂ on amorphous InGaZnO₄, by the reagent", "the step H in the O vacancy → the vacancy + H on a nearby anion, in a cell of charge +1, at the O vacancy of amorphous InGaZnO₄ in a stack of amorphous SiO₂ on amorphous InGaZnO₄, by its depth at interface 1, amorphous InGaZnO₄ under amorphous SiO₂"], "model": "The clean cell has 245 atoms and is 11.0 × 11.0 Å in the plane. It repeats 14 Å of amorphous InGaZnO₄ and 12 Å of amorphous SiO₂, with no vacuum. The periodic stack has 14 Å of amorphous InGaZnO₄ and 12 Å of amorphous SiO₂, with two abrupt interfaces and no hydrogen. Both glasses were melted and quenched together, with walls to keep their cations from mixing, on the learned potential NEP89, and then annealed on the learned potential PET-MAD, while a restraint kept the layers from polarising along the normal. This one was chosen from 8 that r²SCAN relaxed, by their energies, gaps, built-in fields and odd coordinations. r²SCAN aged it by keeping whichever of 644 local disturbances lowered it, and relaxed its atoms and its period at a fixed area. The disorder of so small a cell leaves a built-in field of about 0.6 V/nm in the amorphous SiO₂, in r²SCAN. It is one model of many possible local structures.", "method": "Plane-wave PAW DFT in our DFT code, with waves that fade out about a cutoff of 510 eV and end at 561, the one k-point (¼, ¼, ¼) and 0.01 eV of Gaussian smearing. A model of springs sketched routes for this step, with its possible partners and the sides from which they meet. A learned potential followed those, and proposed 4 routes. The meta-GGA r²SCAN took a single point at each one's top, and relaxed the ends of each, with all atoms free in a fixed lattice. It ran a climbing-image nudged elastic band of five inner images on 1 of them. The screened hybrid HSE06 then relaxed that route's ends and band again. The values in the double range-separated hybrid HISS are single points on HSE06's structures. A charge's periodic images are removed by this study's own solution of Komsa and Pasquarello's model for layered dielectrics. A band edge is the bulk's in the same functional, lined up by the potential in its layer. Every functional's start, top and end were solved with a search for lower electronic states. This is one step at one site of one model, and another mechanism can be lower. The energies have no vibrations, tunnelling or temperature.", "known_errors": "Against 10 measured activation energies of H₂'s reaction with dangling bonds and of the H's loss, with zero-point terms, HSE06 was 0.35 eV off on average (16% of their size). That missed our marks, but beat predicting no change between like cases. The others' mean misses were: HISS 0.36 eV (17%), r²SCAN 0.39 eV (18%). At the Si and Ge of a channel, its barriers counted from H₂ in the gas were on average 0.33 eV too low (21%), and its energies to free an H atom 0.48 eV too high (18%). Some of the measured barriers count from H₂ dissolved in the oxide, which could move that first error by 0.1 eV (6%) either way. Those are all in Si, SiGe, SiC or SiO₂, and no other material's, passivant's or step's energy was checked. In 162 cases drawn at random, a wider search from another seed found a top over 0.1 eV lower in r²SCAN for 11, by up to 1.05 eV (65% of its barrier). In 124 cases, VASP's r²SCAN barrier on the same structures differed by 0.01 eV on average (0.9%).", "notes": ["In r²SCAN another route's end, with the products placed otherwise, lies 1.00 eV under this one's, so the barrier from there is that much higher.", "The two paths differ in whether In26–O79, In30–O190 and In37–O130 change, so some of the functionals' spread may come from that."], "conventions": "The reaction energy is the end's less the start's. Each is this route's own local minimum, with the reactants or the products side by side, and their lowest form can lie well under it. Atoms keep their numbers in the clean stack, but for added ones and the site's own H, which follow those, and z runs across the layers. Each near atom is given in one periodic image, so a bond may cross the cell's edge. An IAO charge is an atom's charge in our DFT code's intrinsic atomic orbitals. This thin cell's gap is wider than the bulk's, so it can hold a carrier on atoms that it would leave in a thick layer.", "bonds_in_HSE06": {"broken": ["Ga14–H246", "In25–O188", "In25–H246", "In26–O79", "In30–O176", "Zn53–O243", "Zn54–O108"], "formed": ["Ga14–In25", "Ga18–O188", "In30–O190", "In30–O223", "In37–O130", "Zn52–O188", "Zn53–O196", "Zn54–O61", "O243–H246"]}, "barrier_eV": {"HSE06": 1.52, "HISS": 1.81, "r²SCAN": 1.4}, "reverse_barrier_eV": {"HSE06": 0.6, "HISS": 0.73, "r²SCAN": 0.51}, "reaction_energy_eV": {"HSE06": 0.91, "HISS": 1.08, "r²SCAN": 0.89}, "agreement_of_the_functionals": {"spread_of_the_barrier": "0.41 eV, or 27% of HSE06's barrier", "all_give_the_reaction_energy_one_sign": true}, "paths": {"HSE06": {"distance_along_it_angstrom": [0.0, 0.81, 1.56, 2.3, 3.07, 3.78, 4.66], "uncorrected_energy_eV": [0.0, 0.04, 0.09, 0.46, 1.51, 0.95, 0.89], "lengths_angstrom": {"Ga14–In25": [3.18, 3.17, 3.13, 2.96, 2.73, 2.6, 2.6], "Ga14–H246": [1.66, 1.66, 1.67, 1.7, 1.95, 2.36, 2.39], "Ga18–O188": [2.96, 2.86, 2.74, 2.58, 2.55, 2.44, 2.18], "In25–O188": [2.18, 2.23, 2.27, 2.72, 2.95, 3.09, 3.14], "In25–H246": [1.99, 1.98, 1.96, 1.93, 2.24, 2.61, 2.66], "In26–O79": [2.31, 2.33, 2.37, 2.43, 2.41, 2.43, 2.71], "In30–O176": [2.2, 2.34, 2.71, 2.79, 2.79, 2.78, 2.84], "In30–O190": [2.78, 2.64, 2.45, 2.39, 2.4, 2.42, 2.38], "In30–O223": [2.93, 2.51, 2.3, 2.28, 2.28, 2.28, 2.27], "In37–O130": [2.69, 2.55, 2.36, 2.31, 2.32, 2.36, 2.3], "Zn52–O188": [2.86, 2.53, 2.21, 2.1, 2.08, 2.07, 2.09], "Zn53–O196": [2.82, 2.83, 2.8, 2.51, 2.3, 2.12, 2.08], "Zn53–O243": [2.01, 2.01, 2.01, 2.2, 2.43, 2.71, 2.76], "Zn54–O61": [2.93, 2.87, 2.88, 3.02, 2.98, 2.78, 2.2], "Zn54–O108": [2.21, 2.23, 2.23, 2.21, 2.23, 2.32, 2.98], "O243–H246": [2.75, 2.72, 2.64, 2.21, 1.36, 0.99, 0.98]}}, "r²SCAN": {"distance_along_it_angstrom": [0.0, 0.7, 1.39, 2.05, 2.8, 3.44, 4.17], "uncorrected_energy_eV": [0.0, 0.01, 0.06, 0.44, 1.39, 0.92, 0.87], "lengths_angstrom": {"Ga14–In25": [3.18, 3.15, 3.1, 2.94, 2.72, 2.6, 2.59], "Ga14–H246": [1.65, 1.65, 1.65, 1.68, 1.93, 2.32, 2.38], "Ga18–O188": [2.89, 2.8, 2.66, 2.5, 2.46, 2.38, 2.22], "In25–O188": [2.21, 2.26, 2.32, 2.74, 2.95, 3.08, 3.14], "In25–H246": [2.0, 1.99, 1.96, 1.94, 2.25, 2.61, 2.66], "In30–O176": [2.25, 2.39, 2.69, 2.73, 2.73, 2.73, 2.79], "In30–O223": [2.81, 2.48, 2.32, 2.31, 2.31, 2.3, 2.29], "Zn52–O188": [2.73, 2.41, 2.17, 2.1, 2.08, 2.08, 2.09], "Zn53–O196": [2.8, 2.81, 2.75, 2.46, 2.27, 2.12, 2.08], "Zn53–O243": [2.01, 2.01, 2.03, 2.24, 2.46, 2.69, 2.78], "Zn54–O61": [2.87, 2.85, 2.88, 2.99, 2.94, 2.75, 2.23], "Zn54–O108": [2.22, 2.23, 2.23, 2.23, 2.24, 2.33, 2.91], "O243–H246": [2.73, 2.72, 2.6, 2.2, 1.36, 1.0, 0.99]}}}, "hydrogen's_vibrations_in_r²SCAN": {"moving_atoms_with_all_others_held": ["H246"], "harmonic_modes_per_cm": {"start": [704, 979, 1580], "top": ["1176i", 998, 1145], "end": [673, 1122, 3105]}, "zero_point_energy_to_add_eV": {"barrier": {"H": -0.069, "D": -0.049}, "reverse_barrier": {"H": -0.171, "D": -0.121}, "reaction_energy": {"H": 0.101, "D": 0.072}}}, "rates": {"about": "Estimates as (kT/h) exp(−barrier/kT), with any zero-point term above, and with no entropy or tunnelling. They are for atoms that already lie as at that end, so the supply of a reactant isn't in them. A barrier under 0.15 eV has none, nor has a path with no top between its ends, or an end that is held or that lies over a dip. The isotope ratio is from the harmonic partition functions of the modes above. An error of 0.1 eV is a factor of 18 at 125 °C, and of 6 at 400 °C.", "forward at 125 °C": {"log10_per_second": {"HSE06": -5.4, "HISS": -9.1, "r²SCAN": -3.9}, "spread_in_decades": 5.2, "rate_over_that_with_D_for_every_moving_H": 2.0}, "forward at 400 °C": {"log10_per_second": {"HSE06": 2.3, "HISS": 0.1, "r²SCAN": 3.2}, "spread_in_decades": 3.1, "rate_over_that_with_D_for_every_moving_H": 1.6}, "reverse at 125 °C": {"log10_per_second": {"HSE06": 7.5, "HISS": 5.8, "r²SCAN": 8.6}, "spread_in_decades": 2.8, "rate_over_that_with_D_for_every_moving_H": 4.5}, "reverse at 400 °C": {"log10_per_second": {"HSE06": 9.9, "HISS": 9.0, "r²SCAN": 10.6}, "spread_in_decades": 1.6, "rate_over_that_with_D_for_every_moving_H": 2.5}}, "electrons_in_HSE06": {"gap of amorphous InGaZnO₄, eV": 2.62, "start": {"iao_charges": {"H246": -0.2, "Ga14": 0.97, "In25": 1.16, "In30": 1.34, "O243": -1.01}}, "top": {"iao_charges": {"H246": 0.15, "Ga14": 0.81, "In25": 0.96, "In30": 1.33, "O243": -0.89}, "localised orbitals over the valence edge of amorphous InGaZnO₄": [{"eV": 0.52, "spin": "both", "filling": 1.0, "largest_shares": {"H246": 0.21, "O243": 0.14, "In25": 0.1, "Ga14": 0.1}}]}, "end": {"iao_charges": {"H246": 0.35, "Ga14": 0.7, "In25": 0.82, "In30": 1.33, "O243": -0.78}, "localised orbitals over the valence edge of amorphous InGaZnO₄": [{"eV": 0.7, "spin": "both", "filling": 1.0, "largest_shares": {"In25": 0.19, "Ga14": 0.19, "H246": 0.1, "O61": 0.07}}]}}, "ends_in_HSE06": {"start": [{"atom": "H246", "bonds_angstrom": {"Ga14": 1.664, "In25": 1.991}, "bond_angles_degrees": [120.4]}, {"atom": "Ga14", "bonds_angstrom": {"H246": 1.664, "O61": 1.808, "O130": 1.822, "O72": 1.873}, "bond_angles_degrees": [103.2, 103.4, 105.2, 109.4, 111.7, 122.4]}, {"atom": "In25", "bonds_angstrom": {"H246": 1.991, "O83": 2.081, "O202": 2.106, "O188": 2.181, "O203": 2.234, "O184": 2.25}}, {"atom": "In30", "bonds_angstrom": {"O107": 1.952, "O127": 2.029, "O176": 2.197, "O202": 2.216}, "bond_angles_degrees": [71.9, 93.5, 100.6, 121.7, 122.8, 141.7]}, {"atom": "O243", "bonds_angstrom": {"Si174": 1.612, "Zn53": 2.007, "In36": 2.12}, "bond_angles_degrees": [99.6, 122.3, 135.2]}], "end": [{"atom": "H246", "bonds_angstrom": {"O243": 0.983}}, {"atom": "Ga14", "bonds_angstrom": {"O61": 1.838, "O130": 1.864, "O72": 1.899, "In25": 2.595}, "bond_angles_degrees": [90.3, 99.6, 105.3, 106.4, 112.7, 135.9]}, {"atom": "In25", "bonds_angstrom": {"O184": 2.181, "O202": 2.183, "O83": 2.208, "O203": 2.282, "Ga14": 2.595}}, {"atom": "In30", "bonds_angstrom": {"O107": 1.982, "O127": 2.02, "O202": 2.25, "O223": 2.269, "O190": 2.376}}, {"atom": "O243", "bonds_angstrom": {"H246": 0.983, "Si174": 1.677, "In36": 2.257}, "bond_angles_degrees": [102.9, 107.6, 138.4]}]}, "near_atoms_in_HSE06_angstrom": {"start": {"H246": [-0.94, -0.36, -0.44], "O243": [1.38, 0.46, 0.79], "Ga14": [-0.9, 0.8, -1.63], "In25": [-1.19, -2.28, -0.91], "Si174": [0.92, 0.44, 2.33], "O130": [0.1, 2.24, -1.13], "Zn53": [1.87, -1.21, -0.21], "O244": [0.3, -0.99, 2.7], "In36": [2.23, 1.9, -0.51], "O83": [0.83, -2.42, -1.37], "O72": [0.09, -0.03, -2.99], "O105": [-0.21, 1.64, 2.51], "Zn56": [-0.36, 2.9, 0.72], "O85": [2.68, -0.02, -1.54], "O184": [-0.65, -2.89, 1.19], "O107": [-2.31, 0.14, 2.4], "O207": [2.01, -2.42, 1.28], "O61": [-2.62, 0.94, -2.14], "O63": [1.55, 3.41, 0.83], "O203": [-2.23, -1.69, -2.8], "O116": [2.17, 0.73, 3.29], "O202": [-3.16, -2.31, -0.15], "Ga5": [-0.92, -0.94, -4.25], "In30": [-3.67, -0.91, 1.48], "Ga18": [1.59, -4.08, -1.09], "O176": [-4.41, 0.81, 0.33], "Zn52": [-0.99, -4.79, 0.91], "O196": [3.33, -3.5, -0.96], "In37": [-0.6, 4.72, -1.91], "O188": [-1.26, -4.23, -1.88], "O223": [4.52, -0.7, 0.65], "O190": [-4.45, -1.19, 4.14], "Zn54": [-3.57, 1.65, -4.83], "O79": [-3.82, -4.3, -3.14], "In26": [5.2, -3.88, -2.03], "O108": [5.32, 1.46, -5.44]}, "top, those over 0.1 Å from the start": {"H246": [0.0, 0.0, 0.0], "O243": [1.1, 0.37, 0.7], "In25": [-1.19, -1.77, -0.67], "Si174": [0.78, 0.36, 2.32], "O130": [0.15, 2.29, -1.2], "Zn53": [2.04, -1.56, -0.42], "O244": [0.19, -1.08, 2.69], "O83": [0.71, -2.48, -1.46], "O105": [-0.32, 1.55, 2.54], "O85": [2.77, -0.08, -1.44], "O184": [-0.65, -2.92, 1.08], "O107": [-2.42, 0.14, 2.07], "O203": [-2.14, -1.72, -2.67], "O116": [2.09, 0.65, 3.2], "O202": [-3.21, -2.26, -0.06], "In30": [-3.95, -1.04, 1.69], "Ga18": [1.41, -4.17, -1.26], "O176": [-4.38, 1.35, 0.32], "Zn52": [-1.07, -4.68, 0.22], "O196": [3.19, -3.47, -0.98], "In37": [-0.48, 4.36, -2.03], "O188": [-1.05, -4.47, -1.85], "O223": [5.02, -0.59, 0.74], "O190": [-4.44, -1.11, 4.04], "O79": [-3.72, -4.29, -3.05]}, "end, those over 0.1 Å from the start": {"H246": [0.45, 0.17, 0.31], "O243": [1.22, 0.46, 0.84], "In25": [-1.24, -1.66, -0.64], "Si174": [0.78, 0.37, 2.46], "Zn53": [2.1, -1.73, -0.59], "O244": [0.19, -1.08, 2.68], "O83": [0.62, -2.47, -1.51], "O105": [-0.33, 1.54, 2.62], "O85": [2.74, -0.09, -1.42], "O184": [-0.68, -2.91, 1.06], "O107": [-2.44, 0.14, 2.1], "O61": [-2.5, 1.2, -2.34], "O116": [2.1, 0.66, 3.29], "O202": [-3.27, -2.26, -0.09], "Ga5": [-0.84, -1.0, -4.19], "In30": [-3.95, -1.07, 1.69], "Ga18": [1.18, -4.24, -1.37], "O176": [-4.34, 1.36, 0.28], "Zn52": [-1.11, -4.68, 0.2], "O196": [3.06, -3.52, -1.03], "In37": [-0.47, 4.23, -2.05], "O188": [-0.92, -4.53, -1.87], "O223": [5.05, -0.57, 0.74], "O190": [-4.42, -1.1, 4.02], "Zn54": [-3.05, 1.69, -4.41], "O79": [-3.6, -4.3, -3.13], "In26": [4.94, -3.85, -2.08], "O108": [5.15, 1.41, -5.42]}}, "run_times": ["r²SCAN relaxation in our DFT code (245 atoms): 102 s on 16 vCPUs (AMD EPYC).", "r²SCAN single point with a search for lower states in our DFT code, 4 runs (245 atoms): 124 to 203 s each on 16 vCPUs (AMD EPYC).", "sketches of the reaction's routes from a model of springs: 3 s on 2 vCPUs (Intel Xeon).", "searches for saddles and their ends with a learned potential, and not DFT (245 atoms): 38 s on one shared H100.", "r²SCAN single point in our DFT code, 4 runs (245 atoms): 35 to 36 s each on 16 vCPUs (AMD EPYC).", "r²SCAN relaxation of a reaction's end in our DFT code, 8 runs (245 atoms): 84 to 181 s each on 16 vCPUs (AMD EPYC).", "r²SCAN elastic band in our DFT code (245 atoms): 540 s on 16 vCPUs (AMD EPYC).", "HSE06 relaxation in our DFT code (245 atoms): 22 s on one H200.", "HSE06 single point with a search for lower states in our DFT code, 2 runs (245 atoms): 34 to 39 s each on one H200.", "HSE06 relaxation of a reaction's end in our DFT code, 2 runs (245 atoms): 308 to 359 s each on 16 vCPUs (AMD EPYC).", "HSE06 elastic band in our DFT code (245 atoms): 1,370 s on 32 vCPUs (AMD EPYC).", "HSE06 single point with a search for lower states in our DFT code, 2 runs (245 atoms): 36 to 39 s each on one H100.", "HISS single point with a search for lower states in our DFT code, 4 runs (245 atoms): 61 to 78 s each on one H200.", "r²SCAN displacements of hydrogen in our DFT code, 3 runs (245 atoms): 132 to 163 s each on 16 vCPUs (AMD EPYC)."]}